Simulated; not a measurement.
{"formula": "SrLaMnO4", "space_group": "Cmcm", "property": "magnetic ground state among collinear orders", "method": {"name": "r²SCAN+U (U = 1.7 eV on Mn)", "program": "dft", "known_error": "On oxides and halides with a U in our tests, it told rightly whether a magnet has a net moment or is an antiferromagnet in 158 of 184, missed measured ordered moments by 0.3 μB on average, and gave an order to 10 of 11 that really have none. Its competing phases and elements may have used any of our builds. Put on one zero, their energies agreed within 0.13 meV per atom in nine of ten, but about one magnetic run in fifty ended in another state."}, "notes": ["The moments are spins alone, and a site's is that within a sphere whose radius is about 0.4 of its atom's shortest bond.", "The polarisation is averaged over about 0.1 eV."], "caution": "Some of these results are doubtful; see the notes after them.", "structure": {"cell": {"a": 5.419, "b": 12.848, "c": 5.433}, "sites": [["Sr", "4c", 0, 0.1055, 0.25], ["La", "4c", 0, 0.3909, 0.25], ["Mn", "4c", 0, 0.7534, 0.25], ["O", "4c", 0, 0.5732, 0.25], ["O", "4c", 0, 0.9154, 0.25], ["O", "8d", 0.25, 0.25, 0]], "relaxed_in": "r²SCAN+U (U = 1.7 eV on Mn)", "starting_structure": "a calculated one from the Alexandria database"}, "values": {"magnetic_order": "ferromagnetic", "kind_of_order_is_decided_in_this_method": false, "net_moment_μB_per_formula_unit": 4.0, "magnetisation_T": 0.49, "site_moments_μB": {"Mn": 3.37}, "spin_polarisation_at_fermi_level_percent": 100, "whole_band_gap_of_the_insulating_spin_eV": 3.75, "list_of_orders": [{"order": "parallel spins", "energy_meV_per_magnetic_atom": 0}, {"order": "spins opposed in none of the Mn–Mn pairs at 3.83 Å, none at 5.41 Å and all at 6.91 Å", "energy_meV_per_magnetic_atom": 1.0}, {"order": "spins opposed in 1/4 of the Mn–Mn pairs at 3.83 Å, half at 5.41 Å and 1/4 at 6.91 Å", "energy_meV_per_magnetic_atom": 49}, {"order": "spins opposed in half of the Mn–Mn pairs at 3.83 Å, all at 5.41 Å and half at 6.91 Å", "energy_meV_per_magnetic_atom": 75}, {"order": "spins opposed in all of the Mn–Mn pairs at 3.83 Å, none at 5.41 Å and all at 6.91 Å", "energy_meV_per_magnetic_atom": 109}]}, "measured": ["Measured on SrLaMnO4 (alloy, I4/mmm): ordered moment 3.3 μB (for Mn, powder neutron diffraction).", "Measured on SrLaMnO4 (K2NiF4 type, I4/mmm): ordered moment 3.3 μB (for Mn, neutron diffraction)."], "ground_state": {"method": "r²SCAN+U", "program": "dft", "energy_above_hull_meV_per_atom": 9}, "notes_on_the_results": {"notes": ["By their coarse meshes of k-points, the list's energies can be several meV off.", "The crystal lies 9 meV per atom above another structure of this formula, one from our own calculations in space group Cmmm.", "The magnetic order is undecided, since the lowest states are too close to rank with confidence. One of them has opposed spins and no net moment, and the values are for another. The pairs that O bridges at over 140° are Mn–O–Mn at 3.84 Å (180°).", "This is the lowest state found from ten collinear starts. The list's distances and energies, per Mn, are from rougher runs with fewer k-points, on the structure relaxed from parallel spins. With the two compared states relaxed and with the full k-points, the best other state lies 1.4 meV per Mn higher. The list leaves out further states, from +76 up.", "The electrons with a U may settle in several states, and this is the lowest that a search found in this cell.", "It is a half-metal, with its gap in the minority spin.", "The crystal comes out as a metal with its U, which suits insulators: a U favours moments, and an order of charges or orbitals that would open a gap can be missed."]}}